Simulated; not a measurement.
{"series": "Single H atoms in oxygen vacancies in amorphous In–Ga–Zn oxides with In:Zn = 1:1", "what_changes": "Ga's share of the cations, and the rate of cooling where the members' names differ in it", "about": "These values are gathered from the members' own records, and the series may have further members that aren't given here. A pair of members is compared in the methods that have both. The methods disagree on it if two put it in opposite orders, each by more than any stated margin, and it's otherwise too close to tell if one is within that margin. Signs are counted likewise. A percentage is null where the mean size is within the margin. Agreement between methods doesn't show that they're right.", "quantities": [{"quantity": "the share of sites that aren't at charge +1 with the Fermi level at the conduction edge, before any hop, in %", "methods_and_checks": ["Plane-wave PAW DFT, in periodic amorphous cells of about 72 metal atoms that a learned potential quenched and r²SCAN relaxed. r²SCAN found the structures, and the hybrids are single points there. DD-PBE0 has 1/ε∞ of exact exchange, and HISS is a double range-separated hybrid. \"HSE06, relaxed\" is no single point, but has each structure converged again in HSE06. At each charge DFT relaxed starting structures about the site, and for a full shell that stayed there a learned potential proposed more. The lowest form at the site was taken, which needn't be the lowest in the cell. Where hops were searched, it then settled, step by step, into any lower minimum that it reaches with its electrons kept, either over less than 0.2 eV or, if that minimum is no hop away, by a way no higher than its lowest hop. Values are for the settled form unless they say otherwise. Only forms with the H on metal were searched, and a hydroxyl beside trapped electrons may lie lower. Further electrons count as the defect's if a metal within 4.2 Å of the H has a good share of them, so their trap may be a new bond beside it. Some starts at −1 moved metals or an O by 1 to 3 Å to make room for one, and how fast such a form arises is unknown. The learned potential followed up only the first round of those starts, and only where that gave a new or lower form. A formation energy has the Fermi level at the conduction edge, counts O from ½O₂ and H from ½H₂ at rest, and has Kumagai and Oba's correction for a charge's images. A level (q/q′) is the Fermi level at which those charges tie. Levels are counted from the same method's conduction edge in the perfect cell, with its atoms at rest, so a negative one is in the gap and a positive one in the band. A site that traps nothing in r²SCAN counts as a donor in the hybrids too, in which no search was made. From each method's conduction edge, 29 levels lay on average 0.57 eV higher in r²SCAN than in the RPA with G₀W₀'s edge, and 0.40 higher in HSE06 (19 and 14% of G₀W₀'s gap). DD-PBE0's and HISS's differed from the RPA's by 2 and 5% of it (root mean squares), though their gaps are 17% wider. In a larger sample r²SCAN's offset from the RPA was about 60% greater in Ga₂O₃ than in In-rich films, and HSE06's 35% (from seven and eight levels), so both probably understate a fall in levels with Ga. Shallow forms may ionise in a larger cell, and are commonest in films with little Ga. We found no measured thermodynamic level or formation energy of this defect in an amorphous film, so those and their trends with composition are unchecked. In crystalline ZnO, r²SCAN makes H on an O site a shallow donor, as is observed. Five of hydrogen's harmonic wavenumbers in crystalline ZnO and In₂O₃ were 5.3% from measured ones in r²SCAN (root mean square, with the stretches' anharmonicity taken out), which just misses our bar of 5%. This defect's two were 8% low and 5% high. HSE06's gap of amorphous InGaZnO₄ is 21% under measured ones, and DD-PBE0's and HISS's are 8 to 9% over."], "members": [{"member": "In:Ga:Zn = 1:0:1, cooled at 10 K/ps", "note": "Of 21 sites.", "r²SCAN": 0.0, "HSE06": 0.0, "DD-PBE0": 0.0, "HISS": 0.0}, {"member": "In:Ga:Zn = 2:1:2, cooled at 10 K/ps", "note": "Of 21 sites.", "r²SCAN": 0.0, "HSE06": 0.0, "DD-PBE0": 0.0, "HISS": 0.0}, {"member": "In:Ga:Zn = 1:1:1, cooled at 10 K/ps", "note": "Of 48 sites.", "r²SCAN": 0.0, "HSE06": 0.0, "DD-PBE0": 8.0, "HISS": 6.0}, {"member": "In:Ga:Zn = 1:2:1, cooled at 10 K/ps", "note": "Of 24 sites.", "r²SCAN": 4.0, "HSE06": 4.0, "DD-PBE0": 33.0, "HISS": 29.0}, {"member": "In:Ga:Zn = 1:4:1, cooled at 10 K/ps", "note": "Of 24 sites.", "r²SCAN": 0.0, "HSE06": 0.0, "DD-PBE0": 58.0, "HISS": 33.0}], "agreement": {"margin": 15.0, "all methods": {"on_each_member's_sign": {"agree": 0, "disagree": 0, "too_close_to_tell": 5}, "on_each_pair's_order": {"agree": 0, "disagree": 0, "too_close_to_tell": 10}}, "HSE06 against r²SCAN": {"on_each_member's_sign": {"agree": 0, "disagree": 0, "too_close_to_tell": 5}, "on_each_pair's_order": {"agree": 0, "disagree": 0, "too_close_to_tell": 10}, "mean_difference": 0.0, "mean_absolute_difference_as_percent_of_the_mean_size": null, "mean_absolute_difference_in_changes_between_members_as_percent_of_their_mean_size": null}, "DD-PBE0 against r²SCAN": {"on_each_member's_sign": {"agree": 0, "disagree": 0, "too_close_to_tell": 5}, "on_each_pair's_order": {"agree": 0, "disagree": 0, "too_close_to_tell": 10}, "mean_difference": 19.0, "mean_absolute_difference_as_percent_of_the_mean_size": null, "mean_absolute_difference_in_changes_between_members_as_percent_of_their_mean_size": null}, "HISS against r²SCAN": {"on_each_member's_sign": {"agree": 0, "disagree": 0, "too_close_to_tell": 5}, "on_each_pair's_order": {"agree": 0, "disagree": 0, "too_close_to_tell": 10}, "mean_difference": 12.8, "mean_absolute_difference_as_percent_of_the_mean_size": null, "mean_absolute_difference_in_changes_between_members_as_percent_of_their_mean_size": null}}}, {"quantity": "the mean over sites of the level (+1/−1) from the conduction edge, in eV", "methods_and_checks": ["Plane-wave PAW DFT, in periodic amorphous cells of about 72 metal atoms that a learned potential quenched and r²SCAN relaxed. r²SCAN found the structures, and the hybrids are single points there. DD-PBE0 has 1/ε∞ of exact exchange, and HISS is a double range-separated hybrid. \"HSE06, relaxed\" is no single point, but has each structure converged again in HSE06. At each charge DFT relaxed starting structures about the site, and for a full shell that stayed there a learned potential proposed more. The lowest form at the site was taken, which needn't be the lowest in the cell. Where hops were searched, it then settled, step by step, into any lower minimum that it reaches with its electrons kept, either over less than 0.2 eV or, if that minimum is no hop away, by a way no higher than its lowest hop. Values are for the settled form unless they say otherwise. Only forms with the H on metal were searched, and a hydroxyl beside trapped electrons may lie lower. Further electrons count as the defect's if a metal within 4.2 Å of the H has a good share of them, so their trap may be a new bond beside it. Some starts at −1 moved metals or an O by 1 to 3 Å to make room for one, and how fast such a form arises is unknown. The learned potential followed up only the first round of those starts, and only where that gave a new or lower form. A formation energy has the Fermi level at the conduction edge, counts O from ½O₂ and H from ½H₂ at rest, and has Kumagai and Oba's correction for a charge's images. A level (q/q′) is the Fermi level at which those charges tie. Levels are counted from the same method's conduction edge in the perfect cell, with its atoms at rest, so a negative one is in the gap and a positive one in the band. A site that has no such form, as one that traps nothing, has no value. Two sites of a cell that give the same values, as where they lead to one form, count once. The methods share their sites, so they can agree on a difference that is only the sites' scatter, and the margin is only about one standard error of a difference. From each method's conduction edge, 29 levels lay on average 0.57 eV higher in r²SCAN than in the RPA with G₀W₀'s edge, and 0.40 higher in HSE06 (19 and 14% of G₀W₀'s gap). DD-PBE0's and HISS's differed from the RPA's by 2 and 5% of it (root mean squares), though their gaps are 17% wider. In a larger sample r²SCAN's offset from the RPA was about 60% greater in Ga₂O₃ than in In-rich films, and HSE06's 35% (from seven and eight levels), so both probably understate a fall in levels with Ga. Shallow forms may ionise in a larger cell, and are commonest in films with little Ga. We found no measured thermodynamic level or formation energy of this defect in an amorphous film, so those and their trends with composition are unchecked. In crystalline ZnO, r²SCAN makes H on an O site a shallow donor, as is observed. Five of hydrogen's harmonic wavenumbers in crystalline ZnO and In₂O₃ were 5.3% from measured ones in r²SCAN (root mean square, with the stretches' anharmonicity taken out), which just misses our bar of 5%. This defect's two were 8% low and 5% high. HSE06's gap of amorphous InGaZnO₄ is 21% under measured ones, and DD-PBE0's and HISS's are 8 to 9% over."], "members": [{"member": "In:Ga:Zn = 1:0:1, cooled at 10 K/ps", "note": "Over 17 of 21 sites, with a standard error of about 0.09. At 13 of those 17 sites it rests on a form that is shallow in r²SCAN, with a filled level over the conduction edge or within 0.3 eV of it, and half or more of such forms ionised in a larger cell.", "r²SCAN": 1.19, "HSE06": 1.02, "DD-PBE0": 0.73, "HISS": 0.73, "HSE06, relaxed": 0.97}, {"member": "In:Ga:Zn = 2:1:2, cooled at 10 K/ps", "note": "Over 20 of 21 sites, with a standard error of about 0.05. At 1 of the film's sites the form at charge −1 lies over 1 eV above another trap that its search found, and such sites raise the mean. At 12 of those 20 sites it rests on a form that is shallow in r²SCAN, with a filled level over the conduction edge or within 0.3 eV of it, and half or more of such forms ionised in a larger cell.", "r²SCAN": 0.97, "HSE06": 0.79, "DD-PBE0": 0.44, "HISS": 0.51, "HSE06, relaxed": 0.75}, {"member": "In:Ga:Zn = 1:1:1, cooled at 10 K/ps", "note": "Over 46 of 48 sites, with a standard error of about 0.04. At 24 of those 46 sites it rests on a form that is shallow in r²SCAN, with a filled level over the conduction edge or within 0.3 eV of it, and half or more of such forms ionised in a larger cell.", "r²SCAN": 0.88, "HSE06": 0.69, "DD-PBE0": 0.3, "HISS": 0.42, "HSE06, relaxed": 0.65}, {"member": "In:Ga:Zn = 1:2:1, cooled at 10 K/ps", "note": "Over 23 of 24 sites, with a standard error of about 0.07. At 7 of those 23 sites it rests on a form that is shallow in r²SCAN, with a filled level over the conduction edge or within 0.3 eV of it, and half or more of such forms ionised in a larger cell.", "r²SCAN": 0.71, "HSE06": 0.5, "DD-PBE0": 0.07, "HISS": 0.21, "HSE06, relaxed": 0.46}, {"member": "In:Ga:Zn = 1:4:1, cooled at 10 K/ps", "note": "Over 24 of 24 sites, with a standard error of about 0.04. At 5 of those 24 sites it rests on a form that is shallow in r²SCAN, with a filled level over the conduction edge or within 0.3 eV of it, and half or more of such forms ionised in a larger cell.", "r²SCAN": 0.64, "HSE06": 0.41, "DD-PBE0": -0.04, "HISS": 0.11, "HSE06, relaxed": 0.38}], "agreement": {"margin": 0.12, "all methods": {"on_each_member's_sign": {"agree": 3, "disagree": 0, "too_close_to_tell": 2}, "on_each_pair's_order": {"agree": 8, "disagree": 0, "too_close_to_tell": 2}}, "HSE06 against r²SCAN": {"on_each_member's_sign": {"agree": 5, "disagree": 0}, "on_each_pair's_order": {"agree": 8, "disagree": 0, "too_close_to_tell": 2}, "mean_difference": -0.196, "mean_absolute_difference_as_percent_of_the_mean_size": 22.3, "mean_absolute_difference_in_changes_between_members_as_percent_of_their_mean_size": 11.0}, "DD-PBE0 against r²SCAN": {"on_each_member's_sign": {"agree": 3, "disagree": 0, "too_close_to_tell": 2}, "on_each_pair's_order": {"agree": 8, "disagree": 0, "too_close_to_tell": 2}, "mean_difference": -0.578, "mean_absolute_difference_as_percent_of_the_mean_size": 65.8, "mean_absolute_difference_in_changes_between_members_as_percent_of_their_mean_size": 40.4}, "HISS against r²SCAN": {"on_each_member's_sign": {"agree": 4, "disagree": 0, "too_close_to_tell": 1}, "on_each_pair's_order": {"agree": 8, "disagree": 0, "too_close_to_tell": 2}, "mean_difference": -0.482, "mean_absolute_difference_as_percent_of_the_mean_size": 54.9, "mean_absolute_difference_in_changes_between_members_as_percent_of_their_mean_size": 13.2}, "HSE06, relaxed against r²SCAN": {"on_each_member's_sign": {"agree": 5, "disagree": 0}, "on_each_pair's_order": {"agree": 8, "disagree": 0, "too_close_to_tell": 2}, "mean_difference": -0.236, "mean_absolute_difference_as_percent_of_the_mean_size": 26.9, "mean_absolute_difference_in_changes_between_members_as_percent_of_their_mean_size": 8.1}}}, {"quantity": "the mean over sites of the level (+1/−1) from the conduction edge once each charge has made the most downhill of its lowest few hops, if any, in eV", "methods_and_checks": ["Plane-wave PAW DFT, in periodic amorphous cells of about 72 metal atoms that a learned potential quenched and r²SCAN relaxed. r²SCAN found the structures, and the hybrids are single points there. DD-PBE0 has 1/ε∞ of exact exchange, and HISS is a double range-separated hybrid. \"HSE06, relaxed\" is no single point, but has each structure converged again in HSE06. At each charge DFT relaxed starting structures about the site, and for a full shell that stayed there a learned potential proposed more. The lowest form at the site was taken, which needn't be the lowest in the cell. Where hops were searched, it then settled, step by step, into any lower minimum that it reaches with its electrons kept, either over less than 0.2 eV or, if that minimum is no hop away, by a way no higher than its lowest hop. Values are for the settled form unless they say otherwise. Only forms with the H on metal were searched, and a hydroxyl beside trapped electrons may lie lower. Further electrons count as the defect's if a metal within 4.2 Å of the H has a good share of them, so their trap may be a new bond beside it. Some starts at −1 moved metals or an O by 1 to 3 Å to make room for one, and how fast such a form arises is unknown. The learned potential followed up only the first round of those starts, and only where that gave a new or lower form. A formation energy has the Fermi level at the conduction edge, counts O from ½O₂ and H from ½H₂ at rest, and has Kumagai and Oba's correction for a charge's images. A level (q/q′) is the Fermi level at which those charges tie. Levels are counted from the same method's conduction edge in the perfect cell, with its atoms at rest, so a negative one is in the gap and a positive one in the band. A site that has no such form, as one that traps nothing, has no value. Two sites of a cell that give the same values, as where they lead to one form, count once. The methods share their sites, so they can agree on a difference that is only the sites' scatter, and the margin is only about one standard error of a difference. From each method's conduction edge, 29 levels lay on average 0.57 eV higher in r²SCAN than in the RPA with G₀W₀'s edge, and 0.40 higher in HSE06 (19 and 14% of G₀W₀'s gap). DD-PBE0's and HISS's differed from the RPA's by 2 and 5% of it (root mean squares), though their gaps are 17% wider. In a larger sample r²SCAN's offset from the RPA was about 60% greater in Ga₂O₃ than in In-rich films, and HSE06's 35% (from seven and eight levels), so both probably understate a fall in levels with Ga. Shallow forms may ionise in a larger cell, and are commonest in films with little Ga. We found no measured thermodynamic level or formation energy of this defect in an amorphous film, so those and their trends with composition are unchecked. In crystalline ZnO, r²SCAN makes H on an O site a shallow donor, as is observed. Five of hydrogen's harmonic wavenumbers in crystalline ZnO and In₂O₃ were 5.3% from measured ones in r²SCAN (root mean square, with the stretches' anharmonicity taken out), which just misses our bar of 5%. This defect's two were 8% low and 5% high. HSE06's gap of amorphous InGaZnO₄ is 21% under measured ones, and DD-PBE0's and HISS's are 8 to 9% over."], "members": [{"member": "In:Ga:Zn = 1:0:1, cooled at 10 K/ps", "note": "Over 19 of 21 sites, with a standard error of about 0.07. At 15 of those 19 sites it rests on a form that is shallow in r²SCAN, with a filled level over the conduction edge or within 0.3 eV of it, and half or more of such forms ionised in a larger cell.", "r²SCAN": 1.28, "HSE06": 1.14, "DD-PBE0": 0.84, "HISS": 0.82, "HSE06, relaxed": 1.1}, {"member": "In:Ga:Zn = 2:1:2, cooled at 10 K/ps", "note": "Over 19 of 21 sites, with a standard error of about 0.06. At 1 of the film's sites the form at charge −1 lies over 1 eV above another trap that its search found, and such sites raise the mean. At 12 of those 19 sites it rests on a form that is shallow in r²SCAN, with a filled level over the conduction edge or within 0.3 eV of it, and half or more of such forms ionised in a larger cell.", "r²SCAN": 1.09, "HSE06": 0.94, "DD-PBE0": 0.59, "HISS": 0.65, "HSE06, relaxed": 0.9}, {"member": "In:Ga:Zn = 1:1:1, cooled at 10 K/ps", "note": "Over 45 of 48 sites, with a standard error of about 0.04. At 23 of those 45 sites it rests on a form that is shallow in r²SCAN, with a filled level over the conduction edge or within 0.3 eV of it, and half or more of such forms ionised in a larger cell.", "r²SCAN": 0.95, "HSE06": 0.76, "DD-PBE0": 0.37, "HISS": 0.47, "HSE06, relaxed": 0.73}, {"member": "In:Ga:Zn = 1:2:1, cooled at 10 K/ps", "note": "Over 23 of 24 sites, with a standard error of about 0.06. At 7 of those 23 sites it rests on a form that is shallow in r²SCAN, with a filled level over the conduction edge or within 0.3 eV of it, and half or more of such forms ionised in a larger cell.", "r²SCAN": 0.8, "HSE06": 0.61, "DD-PBE0": 0.18, "HISS": 0.31, "HSE06, relaxed": 0.58}, {"member": "In:Ga:Zn = 1:4:1, cooled at 10 K/ps", "note": "Over 23 of 24 sites, with a standard error of about 0.04. At 5 of those 23 sites it rests on a form that is shallow in r²SCAN, with a filled level over the conduction edge or within 0.3 eV of it, and half or more of such forms ionised in a larger cell.", "r²SCAN": 0.7, "HSE06": 0.49, "DD-PBE0": 0.03, "HISS": 0.18, "HSE06, relaxed": 0.45}], "agreement": {"margin": 0.1, "all methods": {"on_each_member's_sign": {"agree": 4, "disagree": 0, "too_close_to_tell": 1}, "on_each_pair's_order": {"agree": 9, "disagree": 0, "too_close_to_tell": 1}}, "HSE06 against r²SCAN": {"on_each_member's_sign": {"agree": 5, "disagree": 0}, "on_each_pair's_order": {"agree": 9, "disagree": 0, "too_close_to_tell": 1}, "mean_difference": -0.176, "mean_absolute_difference_as_percent_of_the_mean_size": 18.3, "mean_absolute_difference_in_changes_between_members_as_percent_of_their_mean_size": 12.4}, "DD-PBE0 against r²SCAN": {"on_each_member's_sign": {"agree": 4, "disagree": 0, "too_close_to_tell": 1}, "on_each_pair's_order": {"agree": 9, "disagree": 0, "too_close_to_tell": 1}, "mean_difference": -0.562, "mean_absolute_difference_as_percent_of_the_mean_size": 58.3, "mean_absolute_difference_in_changes_between_members_as_percent_of_their_mean_size": 40.0}, "HISS against r²SCAN": {"on_each_member's_sign": {"agree": 5, "disagree": 0}, "on_each_pair's_order": {"agree": 9, "disagree": 0, "too_close_to_tell": 1}, "mean_difference": -0.478, "mean_absolute_difference_as_percent_of_the_mean_size": 49.6, "mean_absolute_difference_in_changes_between_members_as_percent_of_their_mean_size": 13.1}, "HSE06, relaxed against r²SCAN": {"on_each_member's_sign": {"agree": 5, "disagree": 0}, "on_each_pair's_order": {"agree": 9, "disagree": 0, "too_close_to_tell": 1}, "mean_difference": -0.212, "mean_absolute_difference_as_percent_of_the_mean_size": 22.0, "mean_absolute_difference_in_changes_between_members_as_percent_of_their_mean_size": 11.7}}}, {"quantity": "the mean over sites of the formation energy at charge +1, in eV", "methods_and_checks": ["Plane-wave PAW DFT, in periodic amorphous cells of about 72 metal atoms that a learned potential quenched and r²SCAN relaxed. r²SCAN found the structures, and the hybrids are single points there. DD-PBE0 has 1/ε∞ of exact exchange, and HISS is a double range-separated hybrid. \"HSE06, relaxed\" is no single point, but has each structure converged again in HSE06. At each charge DFT relaxed starting structures about the site, and for a full shell that stayed there a learned potential proposed more. The lowest form at the site was taken, which needn't be the lowest in the cell. Where hops were searched, it then settled, step by step, into any lower minimum that it reaches with its electrons kept, either over less than 0.2 eV or, if that minimum is no hop away, by a way no higher than its lowest hop. Values are for the settled form unless they say otherwise. Only forms with the H on metal were searched, and a hydroxyl beside trapped electrons may lie lower. Further electrons count as the defect's if a metal within 4.2 Å of the H has a good share of them, so their trap may be a new bond beside it. Some starts at −1 moved metals or an O by 1 to 3 Å to make room for one, and how fast such a form arises is unknown. The learned potential followed up only the first round of those starts, and only where that gave a new or lower form. A formation energy has the Fermi level at the conduction edge, counts O from ½O₂ and H from ½H₂ at rest, and has Kumagai and Oba's correction for a charge's images. A level (q/q′) is the Fermi level at which those charges tie. Levels are counted from the same method's conduction edge in the perfect cell, with its atoms at rest, so a negative one is in the gap and a positive one in the band. A site that has no such form, as one that traps nothing, has no value. Two sites of a cell that give the same values, as where they lead to one form, count once. The methods share their sites, so they can agree on a difference that is only the sites' scatter, and the margin is only about one standard error of a difference. From each method's conduction edge, 29 levels lay on average 0.57 eV higher in r²SCAN than in the RPA with G₀W₀'s edge, and 0.40 higher in HSE06 (19 and 14% of G₀W₀'s gap). DD-PBE0's and HISS's differed from the RPA's by 2 and 5% of it (root mean squares), though their gaps are 17% wider. In a larger sample r²SCAN's offset from the RPA was about 60% greater in Ga₂O₃ than in In-rich films, and HSE06's 35% (from seven and eight levels), so both probably understate a fall in levels with Ga. Shallow forms may ionise in a larger cell, and are commonest in films with little Ga. We found no measured thermodynamic level or formation energy of this defect in an amorphous film, so those and their trends with composition are unchecked. In crystalline ZnO, r²SCAN makes H on an O site a shallow donor, as is observed. Five of hydrogen's harmonic wavenumbers in crystalline ZnO and In₂O₃ were 5.3% from measured ones in r²SCAN (root mean square, with the stretches' anharmonicity taken out), which just misses our bar of 5%. This defect's two were 8% low and 5% high. HSE06's gap of amorphous InGaZnO₄ is 21% under measured ones, and DD-PBE0's and HISS's are 8 to 9% over."], "members": [{"member": "In:Ga:Zn = 1:0:1, cooled at 10 K/ps", "note": "Over 20 of 21 sites, with a standard error of about 0.06.", "r²SCAN": 2.55, "HSE06": 2.56, "DD-PBE0": 2.86, "HISS": 3.19, "HSE06, relaxed": 2.59}, {"member": "In:Ga:Zn = 2:1:2, cooled at 10 K/ps", "note": "Over 21 of 21 sites, with a standard error of about 0.08.", "r²SCAN": 2.88, "HSE06": 2.91, "DD-PBE0": 3.29, "HISS": 3.51, "HSE06, relaxed": 2.94}, {"member": "In:Ga:Zn = 1:1:1, cooled at 10 K/ps", "note": "Over 46 of 48 sites, with a standard error of about 0.05.", "r²SCAN": 3.04, "HSE06": 3.08, "DD-PBE0": 3.51, "HISS": 3.67, "HSE06, relaxed": 3.11}, {"member": "In:Ga:Zn = 1:2:1, cooled at 10 K/ps", "note": "Over 24 of 24 sites, with a standard error of about 0.07.", "r²SCAN": 3.18, "HSE06": 3.24, "DD-PBE0": 3.72, "HISS": 3.85, "HSE06, relaxed": 3.27}, {"member": "In:Ga:Zn = 1:4:1, cooled at 10 K/ps", "note": "Over 24 of 24 sites, with a standard error of about 0.07.", "r²SCAN": 3.51, "HSE06": 3.61, "DD-PBE0": 4.12, "HISS": 4.23, "HSE06, relaxed": 3.63}], "agreement": {"margin": 0.11, "all methods": {"on_each_member's_sign": {"agree": 5, "disagree": 0}, "on_each_pair's_order": {"agree": 10, "disagree": 0}}, "HSE06 against r²SCAN": {"on_each_member's_sign": {"agree": 5, "disagree": 0}, "on_each_pair's_order": {"agree": 10, "disagree": 0}, "mean_difference": 0.048, "mean_absolute_difference_as_percent_of_the_mean_size": 1.6, "mean_absolute_difference_in_changes_between_members_as_percent_of_their_mean_size": 9.5}, "DD-PBE0 against r²SCAN": {"on_each_member's_sign": {"agree": 5, "disagree": 0}, "on_each_pair's_order": {"agree": 10, "disagree": 0}, "mean_difference": 0.468, "mean_absolute_difference_as_percent_of_the_mean_size": 15.4, "mean_absolute_difference_in_changes_between_members_as_percent_of_their_mean_size": 32.9}, "HISS against r²SCAN": {"on_each_member's_sign": {"agree": 5, "disagree": 0}, "on_each_pair's_order": {"agree": 10, "disagree": 0}, "mean_difference": 0.658, "mean_absolute_difference_as_percent_of_the_mean_size": 21.7, "mean_absolute_difference_in_changes_between_members_as_percent_of_their_mean_size": 9.9}, "HSE06, relaxed against r²SCAN": {"on_each_member's_sign": {"agree": 5, "disagree": 0}, "on_each_pair's_order": {"agree": 10, "disagree": 0}, "mean_difference": 0.076, "mean_absolute_difference_as_percent_of_the_mean_size": 2.5, "mean_absolute_difference_in_changes_between_members_as_percent_of_their_mean_size": 8.6}}}, {"quantity": "the mean over sites of the formation energy at charge −1, in eV", "methods_and_checks": ["Plane-wave PAW DFT, in periodic amorphous cells of about 72 metal atoms that a learned potential quenched and r²SCAN relaxed. r²SCAN found the structures, and the hybrids are single points there. DD-PBE0 has 1/ε∞ of exact exchange, and HISS is a double range-separated hybrid. \"HSE06, relaxed\" is no single point, but has each structure converged again in HSE06. At each charge DFT relaxed starting structures about the site, and for a full shell that stayed there a learned potential proposed more. The lowest form at the site was taken, which needn't be the lowest in the cell. Where hops were searched, it then settled, step by step, into any lower minimum that it reaches with its electrons kept, either over less than 0.2 eV or, if that minimum is no hop away, by a way no higher than its lowest hop. Values are for the settled form unless they say otherwise. Only forms with the H on metal were searched, and a hydroxyl beside trapped electrons may lie lower. Further electrons count as the defect's if a metal within 4.2 Å of the H has a good share of them, so their trap may be a new bond beside it. Some starts at −1 moved metals or an O by 1 to 3 Å to make room for one, and how fast such a form arises is unknown. The learned potential followed up only the first round of those starts, and only where that gave a new or lower form. A formation energy has the Fermi level at the conduction edge, counts O from ½O₂ and H from ½H₂ at rest, and has Kumagai and Oba's correction for a charge's images. A level (q/q′) is the Fermi level at which those charges tie. Levels are counted from the same method's conduction edge in the perfect cell, with its atoms at rest, so a negative one is in the gap and a positive one in the band. A site that has no such form, as one that traps nothing, has no value. Two sites of a cell that give the same values, as where they lead to one form, count once. The methods share their sites, so they can agree on a difference that is only the sites' scatter, and the margin is only about one standard error of a difference. From each method's conduction edge, 29 levels lay on average 0.57 eV higher in r²SCAN than in the RPA with G₀W₀'s edge, and 0.40 higher in HSE06 (19 and 14% of G₀W₀'s gap). DD-PBE0's and HISS's differed from the RPA's by 2 and 5% of it (root mean squares), though their gaps are 17% wider. In a larger sample r²SCAN's offset from the RPA was about 60% greater in Ga₂O₃ than in In-rich films, and HSE06's 35% (from seven and eight levels), so both probably understate a fall in levels with Ga. Shallow forms may ionise in a larger cell, and are commonest in films with little Ga. We found no measured thermodynamic level or formation energy of this defect in an amorphous film, so those and their trends with composition are unchecked. In crystalline ZnO, r²SCAN makes H on an O site a shallow donor, as is observed. Five of hydrogen's harmonic wavenumbers in crystalline ZnO and In₂O₃ were 5.3% from measured ones in r²SCAN (root mean square, with the stretches' anharmonicity taken out), which just misses our bar of 5%. This defect's two were 8% low and 5% high. HSE06's gap of amorphous InGaZnO₄ is 21% under measured ones, and DD-PBE0's and HISS's are 8 to 9% over."], "members": [{"member": "In:Ga:Zn = 1:0:1, cooled at 10 K/ps", "note": "Over 19 of 21 sites, with a standard error of about 0.14. At 15 of those 19 sites it rests on a form that is shallow in r²SCAN, with a filled level over the conduction edge or within 0.3 eV of it, and half or more of such forms ionised in a larger cell.", "r²SCAN": 4.86, "HSE06": 4.52, "DD-PBE0": 4.24, "HISS": 4.58, "HSE06, relaxed": 4.47}, {"member": "In:Ga:Zn = 2:1:2, cooled at 10 K/ps", "note": "Over 20 of 21 sites, with a standard error of about 0.11. At 1 of the film's sites the form at charge −1 lies over 1 eV above another trap that its search found, and such sites raise the mean. At 12 of those 20 sites it rests on a form that is shallow in r²SCAN, with a filled level over the conduction edge or within 0.3 eV of it, and half or more of such forms ionised in a larger cell.", "r²SCAN": 4.81, "HSE06": 4.48, "DD-PBE0": 4.15, "HISS": 4.52, "HSE06, relaxed": 4.43}, {"member": "In:Ga:Zn = 1:1:1, cooled at 10 K/ps", "note": "Over 47 of 48 sites, with a standard error of about 0.07. At 25 of those 47 sites it rests on a form that is shallow in r²SCAN, with a filled level over the conduction edge or within 0.3 eV of it, and half or more of such forms ionised in a larger cell.", "r²SCAN": 4.81, "HSE06": 4.46, "DD-PBE0": 4.11, "HISS": 4.51, "HSE06, relaxed": 4.42}, {"member": "In:Ga:Zn = 1:2:1, cooled at 10 K/ps", "note": "Over 23 of 24 sites, with a standard error of about 0.10. At 7 of those 23 sites it rests on a form that is shallow in r²SCAN, with a filled level over the conduction edge or within 0.3 eV of it, and half or more of such forms ionised in a larger cell.", "r²SCAN": 4.6, "HSE06": 4.24, "DD-PBE0": 3.86, "HISS": 4.28, "HSE06, relaxed": 4.2}, {"member": "In:Ga:Zn = 1:4:1, cooled at 10 K/ps", "note": "Over 24 of 24 sites, with a standard error of about 0.08. At 5 of those 24 sites it rests on a form that is shallow in r²SCAN, with a filled level over the conduction edge or within 0.3 eV of it, and half or more of such forms ionised in a larger cell.", "r²SCAN": 4.79, "HSE06": 4.44, "DD-PBE0": 4.04, "HISS": 4.45, "HSE06, relaxed": 4.4}], "agreement": {"margin": 0.2, "all methods": {"on_each_member's_sign": {"agree": 5, "disagree": 0}, "on_each_pair's_order": {"agree": 3, "disagree": 0, "too_close_to_tell": 7}}, "HSE06 against r²SCAN": {"on_each_member's_sign": {"agree": 5, "disagree": 0}, "on_each_pair's_order": {"agree": 3, "disagree": 0, "too_close_to_tell": 7}, "mean_difference": -0.346, "mean_absolute_difference_as_percent_of_the_mean_size": 7.2, "mean_absolute_difference_in_changes_between_members_as_percent_of_their_mean_size": null}, "DD-PBE0 against r²SCAN": {"on_each_member's_sign": {"agree": 5, "disagree": 0}, "on_each_pair's_order": {"agree": 3, "disagree": 0, "too_close_to_tell": 7}, "mean_difference": -0.694, "mean_absolute_difference_as_percent_of_the_mean_size": 14.5, "mean_absolute_difference_in_changes_between_members_as_percent_of_their_mean_size": null}, "HISS against r²SCAN": {"on_each_member's_sign": {"agree": 5, "disagree": 0}, "on_each_pair's_order": {"agree": 3, "disagree": 0, "too_close_to_tell": 7}, "mean_difference": -0.306, "mean_absolute_difference_as_percent_of_the_mean_size": 6.4, "mean_absolute_difference_in_changes_between_members_as_percent_of_their_mean_size": null}, "HSE06, relaxed against r²SCAN": {"on_each_member's_sign": {"agree": 5, "disagree": 0}, "on_each_pair's_order": {"agree": 3, "disagree": 0, "too_close_to_tell": 7}, "mean_difference": -0.39, "mean_absolute_difference_as_percent_of_the_mean_size": 8.2, "mean_absolute_difference_in_changes_between_members_as_percent_of_their_mean_size": null}}}, {"quantity": "the mean over sites of the trapped electrons' Kohn–Sham level, where it's the highest filled one, at charge −1, from the conduction edge, in eV", "methods_and_checks": ["Plane-wave PAW DFT, in periodic amorphous cells of about 72 metal atoms that a learned potential quenched and r²SCAN relaxed. r²SCAN found the structures, and the hybrids are single points there. DD-PBE0 has 1/ε∞ of exact exchange, and HISS is a double range-separated hybrid. \"HSE06, relaxed\" is no single point, but has each structure converged again in HSE06. At each charge DFT relaxed starting structures about the site, and for a full shell that stayed there a learned potential proposed more. The lowest form at the site was taken, which needn't be the lowest in the cell. Where hops were searched, it then settled, step by step, into any lower minimum that it reaches with its electrons kept, either over less than 0.2 eV or, if that minimum is no hop away, by a way no higher than its lowest hop. Values are for the settled form unless they say otherwise. Only forms with the H on metal were searched, and a hydroxyl beside trapped electrons may lie lower. Further electrons count as the defect's if a metal within 4.2 Å of the H has a good share of them, so their trap may be a new bond beside it. Some starts at −1 moved metals or an O by 1 to 3 Å to make room for one, and how fast such a form arises is unknown. The learned potential followed up only the first round of those starts, and only where that gave a new or lower form. A formation energy has the Fermi level at the conduction edge, counts O from ½O₂ and H from ½H₂ at rest, and has Kumagai and Oba's correction for a charge's images. A level (q/q′) is the Fermi level at which those charges tie. Levels are counted from the same method's conduction edge in the perfect cell, with its atoms at rest, so a negative one is in the gap and a positive one in the band. A site that has no such form, as one that traps nothing, has no value. Two sites of a cell that give the same values, as where they lead to one form, count once. The methods share their sites, so they can agree on a difference that is only the sites' scatter, and the margin is only about one standard error of a difference. From each method's conduction edge, 29 levels lay on average 0.57 eV higher in r²SCAN than in the RPA with G₀W₀'s edge, and 0.40 higher in HSE06 (19 and 14% of G₀W₀'s gap). DD-PBE0's and HISS's differed from the RPA's by 2 and 5% of it (root mean squares), though their gaps are 17% wider. In a larger sample r²SCAN's offset from the RPA was about 60% greater in Ga₂O₃ than in In-rich films, and HSE06's 35% (from seven and eight levels), so both probably understate a fall in levels with Ga. Shallow forms may ionise in a larger cell, and are commonest in films with little Ga. We found no measured thermodynamic level or formation energy of this defect in an amorphous film, so those and their trends with composition are unchecked. In crystalline ZnO, r²SCAN makes H on an O site a shallow donor, as is observed. Five of hydrogen's harmonic wavenumbers in crystalline ZnO and In₂O₃ were 5.3% from measured ones in r²SCAN (root mean square, with the stretches' anharmonicity taken out), which just misses our bar of 5%. This defect's two were 8% low and 5% high. HSE06's gap of amorphous InGaZnO₄ is 21% under measured ones, and DD-PBE0's and HISS's are 8 to 9% over."], "members": [{"member": "In:Ga:Zn = 1:0:1, cooled at 10 K/ps", "note": "Over 19 of 21 sites, with a standard error of about 0.08. It leaves out any site whose level is buried in the valence band in one of these methods, and so may be too shallow. At 15 of those 19 sites it rests on a form that is shallow in r²SCAN, with a filled level over the conduction edge or within 0.3 eV of it, and half or more of such forms ionised in a larger cell.", "r²SCAN": -0.04, "HSE06": -0.59, "DD-PBE0": -1.22, "HISS": -1.08, "HSE06, relaxed": -0.69}, {"member": "In:Ga:Zn = 2:1:2, cooled at 10 K/ps", "note": "Over 20 of 21 sites, with a standard error of about 0.10. It leaves out any site whose level is buried in the valence band in one of these methods, and so may be too shallow. At 12 of those 20 sites it rests on a form that is shallow in r²SCAN, with a filled level over the conduction edge or within 0.3 eV of it, and half or more of such forms ionised in a larger cell.", "r²SCAN": -0.22, "HSE06": -0.8, "DD-PBE0": -1.56, "HISS": -1.31, "HSE06, relaxed": -0.89}, {"member": "In:Ga:Zn = 1:1:1, cooled at 10 K/ps", "note": "Over 46 of 48 sites, with a standard error of about 0.06. It leaves out any site whose level is buried in the valence band in one of these methods, and so may be too shallow. At 25 of those 46 sites it rests on a form that is shallow in r²SCAN, with a filled level over the conduction edge or within 0.3 eV of it, and half or more of such forms ionised in a larger cell.", "r²SCAN": -0.3, "HSE06": -0.9, "DD-PBE0": -1.74, "HISS": -1.41, "HSE06, relaxed": -0.98}, {"member": "In:Ga:Zn = 1:2:1, cooled at 10 K/ps", "note": "Over 23 of 24 sites, with a standard error of about 0.08. It leaves out any site whose level is buried in the valence band in one of these methods, and so may be too shallow. At 7 of those 23 sites it rests on a form that is shallow in r²SCAN, with a filled level over the conduction edge or within 0.3 eV of it, and half or more of such forms ionised in a larger cell.", "r²SCAN": -0.58, "HSE06": -1.23, "DD-PBE0": -2.18, "HISS": -1.79, "HSE06, relaxed": -1.28}, {"member": "In:Ga:Zn = 1:4:1, cooled at 10 K/ps", "note": "Over 23 of 24 sites, with a standard error of about 0.10. It leaves out any site whose level is buried in the valence band in one of these methods, and so may be too shallow. At 5 of those 23 sites it rests on a form that is shallow in r²SCAN, with a filled level over the conduction edge or within 0.3 eV of it, and half or more of such forms ionised in a larger cell.", "r²SCAN": -0.68, "HSE06": -1.35, "DD-PBE0": -2.36, "HISS": -1.94, "HSE06, relaxed": -1.41}], "agreement": {"margin": 0.14, "all methods": {"on_each_member's_sign": {"agree": 4, "disagree": 0, "too_close_to_tell": 1}, "on_each_pair's_order": {"agree": 8, "disagree": 0, "too_close_to_tell": 2}}, "HSE06 against r²SCAN": {"on_each_member's_sign": {"agree": 4, "disagree": 0, "too_close_to_tell": 1}, "on_each_pair's_order": {"agree": 8, "disagree": 0, "too_close_to_tell": 2}, "mean_difference": -0.61, "mean_absolute_difference_as_percent_of_the_mean_size": 167.6, "mean_absolute_difference_in_changes_between_members_as_percent_of_their_mean_size": 18.9}, "DD-PBE0 against r²SCAN": {"on_each_member's_sign": {"agree": 4, "disagree": 0, "too_close_to_tell": 1}, "on_each_pair's_order": {"agree": 8, "disagree": 0, "too_close_to_tell": 2}, "mean_difference": -1.45, "mean_absolute_difference_as_percent_of_the_mean_size": 397.8, "mean_absolute_difference_in_changes_between_members_as_percent_of_their_mean_size": 76.8}, "HISS against r²SCAN": {"on_each_member's_sign": {"agree": 4, "disagree": 0, "too_close_to_tell": 1}, "on_each_pair's_order": {"agree": 8, "disagree": 0, "too_close_to_tell": 2}, "mean_difference": -1.14, "mean_absolute_difference_as_percent_of_the_mean_size": 313.7, "mean_absolute_difference_in_changes_between_members_as_percent_of_their_mean_size": 34.1}, "HSE06, relaxed against r²SCAN": {"on_each_member's_sign": {"agree": 4, "disagree": 0, "too_close_to_tell": 1}, "on_each_pair's_order": {"agree": 8, "disagree": 0, "too_close_to_tell": 2}, "mean_difference": -0.686, "mean_absolute_difference_as_percent_of_the_mean_size": 188.5, "mean_absolute_difference_in_changes_between_members_as_percent_of_their_mean_size": 11.6}}}, {"quantity": "the mean over sites of the energy of filling the same site's vacancy from H₂, from charge 0 to +1, for each H and with electrons at the conduction edge, in eV", "methods_and_checks": ["Plane-wave PAW DFT, in periodic amorphous cells of about 72 metal atoms that a learned potential quenched and r²SCAN relaxed. r²SCAN found the structures, and the hybrids are single points there. DD-PBE0 has 1/ε∞ of exact exchange, and HISS is a double range-separated hybrid. \"HSE06, relaxed\" is no single point, but has each structure converged again in HSE06. At each charge DFT relaxed starting structures about the site, and for a full shell that stayed there a learned potential proposed more. The lowest form at the site was taken, which needn't be the lowest in the cell. Where hops were searched, it then settled, step by step, into any lower minimum that it reaches with its electrons kept, either over less than 0.2 eV or, if that minimum is no hop away, by a way no higher than its lowest hop. Values are for the settled form unless they say otherwise. Only forms with the H on metal were searched, and a hydroxyl beside trapped electrons may lie lower. Further electrons count as the defect's if a metal within 4.2 Å of the H has a good share of them, so their trap may be a new bond beside it. Some starts at −1 moved metals or an O by 1 to 3 Å to make room for one, and how fast such a form arises is unknown. The learned potential followed up only the first round of those starts, and only where that gave a new or lower form. A formation energy has the Fermi level at the conduction edge, counts O from ½O₂ and H from ½H₂ at rest, and has Kumagai and Oba's correction for a charge's images. A level (q/q′) is the Fermi level at which those charges tie. Levels are counted from the same method's conduction edge in the perfect cell, with its atoms at rest, so a negative one is in the gap and a positive one in the band. A site that has no such form, as one that traps nothing, has no value. Two sites of a cell that give the same values, as where they lead to one form, count once. The methods share their sites, so they can agree on a difference that is only the sites' scatter, and the margin is only about one standard error of a difference. From each method's conduction edge, 29 levels lay on average 0.57 eV higher in r²SCAN than in the RPA with G₀W₀'s edge, and 0.40 higher in HSE06 (19 and 14% of G₀W₀'s gap). DD-PBE0's and HISS's differed from the RPA's by 2 and 5% of it (root mean squares), though their gaps are 17% wider. In a larger sample r²SCAN's offset from the RPA was about 60% greater in Ga₂O₃ than in In-rich films, and HSE06's 35% (from seven and eight levels), so both probably understate a fall in levels with Ga. Shallow forms may ionise in a larger cell, and are commonest in films with little Ga. We found no measured thermodynamic level or formation energy of this defect in an amorphous film, so those and their trends with composition are unchecked. In crystalline ZnO, r²SCAN makes H on an O site a shallow donor, as is observed. Five of hydrogen's harmonic wavenumbers in crystalline ZnO and In₂O₃ were 5.3% from measured ones in r²SCAN (root mean square, with the stretches' anharmonicity taken out), which just misses our bar of 5%. This defect's two were 8% low and 5% high. HSE06's gap of amorphous InGaZnO₄ is 21% under measured ones, and DD-PBE0's and HISS's are 8 to 9% over."], "members": [{"member": "In:Ga:Zn = 1:0:1, cooled at 10 K/ps", "note": "Over 17 of 21 sites, with a standard error of about 0.08.", "r²SCAN": -0.8, "HSE06": -0.59, "DD-PBE0": -0.3, "HISS": -0.44, "HSE06, relaxed": -0.55}, {"member": "In:Ga:Zn = 2:1:2, cooled at 10 K/ps", "note": "Over 18 of 21 sites, with a standard error of about 0.06.", "r²SCAN": -0.78, "HSE06": -0.56, "DD-PBE0": -0.23, "HISS": -0.4, "HSE06, relaxed": -0.52}, {"member": "In:Ga:Zn = 1:1:1, cooled at 10 K/ps", "note": "Over 43 of 48 sites, with a standard error of about 0.06.", "r²SCAN": -0.74, "HSE06": -0.52, "DD-PBE0": -0.16, "HISS": -0.39, "HSE06, relaxed": -0.49}, {"member": "In:Ga:Zn = 1:2:1, cooled at 10 K/ps", "note": "Over 20 of 24 sites, with a standard error of about 0.08.", "r²SCAN": -0.55, "HSE06": -0.3, "DD-PBE0": 0.1, "HISS": -0.1, "HSE06, relaxed": -0.26}, {"member": "In:Ga:Zn = 1:4:1, cooled at 10 K/ps", "note": "Over 22 of 24 sites, with a standard error of about 0.08.", "r²SCAN": -0.4, "HSE06": -0.13, "DD-PBE0": 0.29, "HISS": 0.06, "HSE06, relaxed": -0.1}], "agreement": {"margin": 0.12, "all methods": {"on_each_member's_sign": {"agree": 3, "disagree": 1, "too_close_to_tell": 1}, "on_each_pair's_order": {"agree": 7, "disagree": 0, "too_close_to_tell": 3}}, "HSE06 against r²SCAN": {"on_each_member's_sign": {"agree": 5, "disagree": 0}, "on_each_pair's_order": {"agree": 7, "disagree": 0, "too_close_to_tell": 3}, "mean_difference": 0.234, "mean_absolute_difference_as_percent_of_the_mean_size": 35.8, "mean_absolute_difference_in_changes_between_members_as_percent_of_their_mean_size": 14.6}, "DD-PBE0 against r²SCAN": {"on_each_member's_sign": {"agree": 3, "disagree": 1, "too_close_to_tell": 1}, "on_each_pair's_order": {"agree": 7, "disagree": 0, "too_close_to_tell": 3}, "mean_difference": 0.594, "mean_absolute_difference_as_percent_of_the_mean_size": 90.8, "mean_absolute_difference_in_changes_between_members_as_percent_of_their_mean_size": 46.6}, "HISS against r²SCAN": {"on_each_member's_sign": {"agree": 3, "disagree": 0, "too_close_to_tell": 2}, "on_each_pair's_order": {"agree": 7, "disagree": 0, "too_close_to_tell": 3}, "mean_difference": 0.4, "mean_absolute_difference_as_percent_of_the_mean_size": 61.2, "mean_absolute_difference_in_changes_between_members_as_percent_of_their_mean_size": 30.1}, "HSE06, relaxed against r²SCAN": {"on_each_member's_sign": {"agree": 4, "disagree": 0, "too_close_to_tell": 1}, "on_each_pair's_order": {"agree": 7, "disagree": 0, "too_close_to_tell": 3}, "mean_difference": 0.27, "mean_absolute_difference_as_percent_of_the_mean_size": 41.3, "mean_absolute_difference_in_changes_between_members_as_percent_of_their_mean_size": 13.6}}}, {"quantity": "the mean over sites of the energy of filling the same site's vacancy from H₂, from charge +2 to +1, for each H and with electrons at the conduction edge, in eV", "methods_and_checks": ["Plane-wave PAW DFT, in periodic amorphous cells of about 72 metal atoms that a learned potential quenched and r²SCAN relaxed. r²SCAN found the structures, and the hybrids are single points there. DD-PBE0 has 1/ε∞ of exact exchange, and HISS is a double range-separated hybrid. \"HSE06, relaxed\" is no single point, but has each structure converged again in HSE06. At each charge DFT relaxed starting structures about the site, and for a full shell that stayed there a learned potential proposed more. The lowest form at the site was taken, which needn't be the lowest in the cell. Where hops were searched, it then settled, step by step, into any lower minimum that it reaches with its electrons kept, either over less than 0.2 eV or, if that minimum is no hop away, by a way no higher than its lowest hop. Values are for the settled form unless they say otherwise. Only forms with the H on metal were searched, and a hydroxyl beside trapped electrons may lie lower. Further electrons count as the defect's if a metal within 4.2 Å of the H has a good share of them, so their trap may be a new bond beside it. Some starts at −1 moved metals or an O by 1 to 3 Å to make room for one, and how fast such a form arises is unknown. The learned potential followed up only the first round of those starts, and only where that gave a new or lower form. A formation energy has the Fermi level at the conduction edge, counts O from ½O₂ and H from ½H₂ at rest, and has Kumagai and Oba's correction for a charge's images. A level (q/q′) is the Fermi level at which those charges tie. Levels are counted from the same method's conduction edge in the perfect cell, with its atoms at rest, so a negative one is in the gap and a positive one in the band. A site that has no such form, as one that traps nothing, has no value. Two sites of a cell that give the same values, as where they lead to one form, count once. The methods share their sites, so they can agree on a difference that is only the sites' scatter, and the margin is only about one standard error of a difference. From each method's conduction edge, 29 levels lay on average 0.57 eV higher in r²SCAN than in the RPA with G₀W₀'s edge, and 0.40 higher in HSE06 (19 and 14% of G₀W₀'s gap). DD-PBE0's and HISS's differed from the RPA's by 2 and 5% of it (root mean squares), though their gaps are 17% wider. In a larger sample r²SCAN's offset from the RPA was about 60% greater in Ga₂O₃ than in In-rich films, and HSE06's 35% (from seven and eight levels), so both probably understate a fall in levels with Ga. Shallow forms may ionise in a larger cell, and are commonest in films with little Ga. We found no measured thermodynamic level or formation energy of this defect in an amorphous film, so those and their trends with composition are unchecked. In crystalline ZnO, r²SCAN makes H on an O site a shallow donor, as is observed. Five of hydrogen's harmonic wavenumbers in crystalline ZnO and In₂O₃ were 5.3% from measured ones in r²SCAN (root mean square, with the stretches' anharmonicity taken out), which just misses our bar of 5%. This defect's two were 8% low and 5% high. HSE06's gap of amorphous InGaZnO₄ is 21% under measured ones, and DD-PBE0's and HISS's are 8 to 9% over."], "members": [{"member": "In:Ga:Zn = 1:0:1, cooled at 10 K/ps", "note": "Over 18 of 21 sites, with a standard error of about 0.09.", "r²SCAN": -0.15, "HSE06": -0.3, "DD-PBE0": -0.61, "HISS": -0.77, "HSE06, relaxed": -0.33}, {"member": "In:Ga:Zn = 2:1:2, cooled at 10 K/ps", "note": "Over 16 of 21 sites, with a standard error of about 0.14.", "r²SCAN": -0.44, "HSE06": -0.59, "DD-PBE0": -0.96, "HISS": -1.03, "HSE06, relaxed": -0.61}, {"member": "In:Ga:Zn = 1:1:1, cooled at 10 K/ps", "note": "Over 40 of 48 sites, with a standard error of about 0.07.", "r²SCAN": -0.31, "HSE06": -0.48, "DD-PBE0": -0.91, "HISS": -0.95, "HSE06, relaxed": -0.51}, {"member": "In:Ga:Zn = 1:2:1, cooled at 10 K/ps", "note": "Over 19 of 24 sites, with a standard error of about 0.12.", "r²SCAN": -0.54, "HSE06": -0.74, "DD-PBE0": -1.21, "HISS": -1.2, "HSE06, relaxed": -0.77}, {"member": "In:Ga:Zn = 1:4:1, cooled at 10 K/ps", "note": "Over 22 of 24 sites, with a standard error of about 0.09.", "r²SCAN": -0.67, "HSE06": -0.84, "DD-PBE0": -1.34, "HISS": -1.31, "HSE06, relaxed": -0.87}], "agreement": {"margin": 0.19, "all methods": {"on_each_member's_sign": {"agree": 4, "disagree": 0, "too_close_to_tell": 1}, "on_each_pair's_order": {"agree": 6, "disagree": 0, "too_close_to_tell": 4}}, "HSE06 against r²SCAN": {"on_each_member's_sign": {"agree": 4, "disagree": 0, "too_close_to_tell": 1}, "on_each_pair's_order": {"agree": 6, "disagree": 0, "too_close_to_tell": 4}, "mean_difference": -0.168, "mean_absolute_difference_as_percent_of_the_mean_size": 39.8, "mean_absolute_difference_in_changes_between_members_as_percent_of_their_mean_size": 9.4}, "DD-PBE0 against r²SCAN": {"on_each_member's_sign": {"agree": 4, "disagree": 0, "too_close_to_tell": 1}, "on_each_pair's_order": {"agree": 6, "disagree": 0, "too_close_to_tell": 4}, "mean_difference": -0.584, "mean_absolute_difference_as_percent_of_the_mean_size": 138.4, "mean_absolute_difference_in_changes_between_members_as_percent_of_their_mean_size": 44.9}, "HISS against r²SCAN": {"on_each_member's_sign": {"agree": 4, "disagree": 0, "too_close_to_tell": 1}, "on_each_pair's_order": {"agree": 6, "disagree": 0, "too_close_to_tell": 4}, "mean_difference": -0.63, "mean_absolute_difference_as_percent_of_the_mean_size": 149.3, "mean_absolute_difference_in_changes_between_members_as_percent_of_their_mean_size": 12.6}, "HSE06, relaxed against r²SCAN": {"on_each_member's_sign": {"agree": 4, "disagree": 0, "too_close_to_tell": 1}, "on_each_pair's_order": {"agree": 6, "disagree": 0, "too_close_to_tell": 4}, "mean_difference": -0.196, "mean_absolute_difference_as_percent_of_the_mean_size": 46.4, "mean_absolute_difference_in_changes_between_members_as_percent_of_their_mean_size": 11.0}}}, {"quantity": "the mean over sites of the barrier of the lowest hop found at charge +1 (from H on metal to a hydroxyl), in eV", "methods_and_checks": ["Plane-wave PAW DFT, in periodic amorphous cells of about 72 metal atoms that a learned potential quenched and r²SCAN relaxed. r²SCAN found the structures, and the hybrids are single points there. DD-PBE0 has 1/ε∞ of exact exchange, and HISS is a double range-separated hybrid. \"HSE06, relaxed\" is no single point, but has each structure converged again in HSE06. At each charge DFT relaxed starting structures about the site, and for a full shell that stayed there a learned potential proposed more. The lowest form at the site was taken, which needn't be the lowest in the cell. Where hops were searched, it then settled, step by step, into any lower minimum that it reaches with its electrons kept, either over less than 0.2 eV or, if that minimum is no hop away, by a way no higher than its lowest hop. Values are for the settled form unless they say otherwise. Only forms with the H on metal were searched, and a hydroxyl beside trapped electrons may lie lower. Further electrons count as the defect's if a metal within 4.2 Å of the H has a good share of them, so their trap may be a new bond beside it. Some starts at −1 moved metals or an O by 1 to 3 Å to make room for one, and how fast such a form arises is unknown. The learned potential followed up only the first round of those starts, and only where that gave a new or lower form. A hop moves an O or H by over 1.5 Å to another site, or changes what an H is bonded to. It keeps any trapped electrons at every minimum and saddle on its way, and in r²SCAN has a barrier back of at least 0.15 eV. Its barrier is r²SCAN's highest saddle over the start, with no zero-point energy or correction for images. Where it has several, those within 0.1 eV of that one were tested too, and some lower ones, as where its prefactor is large. Its rate adds the waiting time over any of them that lengthens the wait by a quarter or more in some method. An untested one may still be the slowest. A rate is along that one way, and counts no time in any minimum but the start. A hop's end may fall further. A single hop may be undone, so these aren't the activation energies of diffusion. A hop is a site's lowest of its sort in r²SCAN, even where the defect would sooner ionise. A site has no value where none of that sort was converged, and may have none where its search suggests a lower one, so those that have one needn't be typical. Nor has it one in a method in which the hop is shallow, with a filled level at its start or a counted saddle over the conduction edge or within 0.3 eV of it. Two sites of a cell that give the same values, as where they lead to one form, count once. The methods share their sites, so they can agree on a difference that is only the sites' scatter, and the margin is only about one standard error of a difference. Against the RPA at the same structures, 36 barriers of defects with H were on average 12% lower in r²SCAN, and 7 to 8% in HSE06 and DD-PBE0, while HISS's scattered by 12%. For 24 of bare vacancies, the root mean square difference was 5% in HSE06 and DD-PBE0, 10% in r²SCAN and 14% in HISS. Converged again in cells eight times as large, in r²SCAN at the lower cutoff, 61 barriers moved by 0.10 eV (root mean square; 12% of their mean), and most where the defect rearranges the film widely. Nine more had saddles whose filled level lay over r²SCAN's conduction edge or within 0.3 eV of it, and at least four of those ionised. Even with their electrons kept at the defect, the nine fell by 25% on average (17% in HSE06 at those structures), and two by over 75%. We found no measured barrier or rate that is known to be this defect's, so these values are unchecked. Models of films' anneals and transistors' drift that were built on like calculations have missed their tests against measurements."], "members": [{"member": "In:Ga:Zn = 1:0:1, cooled at 10 K/ps", "note": "Over 17 of 21 sites, with a standard error of about 0.07. In r²SCAN the defect would probably ionise first at 2 of them.", "r²SCAN": 1.15, "HSE06": 1.2, "DD-PBE0": 1.21, "HISS": 1.41, "HSE06, relaxed": 1.2}, {"member": "In:Ga:Zn = 2:1:2, cooled at 10 K/ps", "note": "Over 19 of 21 sites, with a standard error of about 0.06. In r²SCAN the defect would probably ionise first at 1 of them.", "r²SCAN": 1.21, "HSE06": 1.26, "DD-PBE0": 1.29, "HISS": 1.49, "HSE06, relaxed": 1.26}, {"member": "In:Ga:Zn = 1:1:1, cooled at 10 K/ps", "note": "Over 42 of 48 sites, with a standard error of about 0.04. In r²SCAN the defect would probably ionise first at 6 of them.", "r²SCAN": 1.26, "HSE06": 1.32, "DD-PBE0": 1.36, "HISS": 1.54, "HSE06, relaxed": 1.32}, {"member": "In:Ga:Zn = 1:2:1, cooled at 10 K/ps", "note": "Over 21 of 24 sites, with a standard error of about 0.07. In r²SCAN the defect would probably ionise first at 2 of them.", "r²SCAN": 1.23, "HSE06": 1.28, "DD-PBE0": 1.34, "HISS": 1.5, "HSE06, relaxed": 1.29}, {"member": "In:Ga:Zn = 1:4:1, cooled at 10 K/ps", "note": "Over 22 of 24 sites, with a standard error of about 0.03.", "r²SCAN": 1.29, "HSE06": 1.33, "DD-PBE0": 1.38, "HISS": 1.53, "HSE06, relaxed": 1.33}], "agreement": {"margin": 0.1, "all methods": {"on_each_member's_sign": {"agree": 5, "disagree": 0}, "on_each_pair's_order": {"agree": 2, "disagree": 0, "too_close_to_tell": 8}}, "HSE06 against r²SCAN": {"on_each_member's_sign": {"agree": 5, "disagree": 0}, "on_each_pair's_order": {"agree": 2, "disagree": 0, "too_close_to_tell": 8}, "mean_difference": 0.05, "mean_absolute_difference_as_percent_of_the_mean_size": 4.1, "mean_absolute_difference_in_changes_between_members_as_percent_of_their_mean_size": null}, "DD-PBE0 against r²SCAN": {"on_each_member's_sign": {"agree": 5, "disagree": 0}, "on_each_pair's_order": {"agree": 2, "disagree": 0, "too_close_to_tell": 8}, "mean_difference": 0.088, "mean_absolute_difference_as_percent_of_the_mean_size": 7.2, "mean_absolute_difference_in_changes_between_members_as_percent_of_their_mean_size": null}, "HISS against r²SCAN": {"on_each_member's_sign": {"agree": 5, "disagree": 0}, "on_each_pair's_order": {"agree": 2, "disagree": 0, "too_close_to_tell": 8}, "mean_difference": 0.266, "mean_absolute_difference_as_percent_of_the_mean_size": 21.7, "mean_absolute_difference_in_changes_between_members_as_percent_of_their_mean_size": null}, "HSE06, relaxed against r²SCAN": {"on_each_member's_sign": {"agree": 5, "disagree": 0}, "on_each_pair's_order": {"agree": 2, "disagree": 0, "too_close_to_tell": 8}, "mean_difference": 0.052, "mean_absolute_difference_as_percent_of_the_mean_size": 4.2, "mean_absolute_difference_in_changes_between_members_as_percent_of_their_mean_size": null}}}, {"quantity": "the mean over sites of log10 of the rate per second of the lowest hop found at charge +1 (from H on metal to a hydroxyl), at 400 °C", "methods_and_checks": ["Plane-wave PAW DFT, in periodic amorphous cells of about 72 metal atoms that a learned potential quenched and r²SCAN relaxed. r²SCAN found the structures, and the hybrids are single points there. DD-PBE0 has 1/ε∞ of exact exchange, and HISS is a double range-separated hybrid. \"HSE06, relaxed\" is no single point, but has each structure converged again in HSE06. At each charge DFT relaxed starting structures about the site, and for a full shell that stayed there a learned potential proposed more. The lowest form at the site was taken, which needn't be the lowest in the cell. Where hops were searched, it then settled, step by step, into any lower minimum that it reaches with its electrons kept, either over less than 0.2 eV or, if that minimum is no hop away, by a way no higher than its lowest hop. Values are for the settled form unless they say otherwise. Only forms with the H on metal were searched, and a hydroxyl beside trapped electrons may lie lower. Further electrons count as the defect's if a metal within 4.2 Å of the H has a good share of them, so their trap may be a new bond beside it. Some starts at −1 moved metals or an O by 1 to 3 Å to make room for one, and how fast such a form arises is unknown. The learned potential followed up only the first round of those starts, and only where that gave a new or lower form. A hop moves an O or H by over 1.5 Å to another site, or changes what an H is bonded to. It keeps any trapped electrons at every minimum and saddle on its way, and in r²SCAN has a barrier back of at least 0.15 eV. Its barrier is r²SCAN's highest saddle over the start, with no zero-point energy or correction for images. Where it has several, those within 0.1 eV of that one were tested too, and some lower ones, as where its prefactor is large. Its rate adds the waiting time over any of them that lengthens the wait by a quarter or more in some method. An untested one may still be the slowest. A rate is along that one way, and counts no time in any minimum but the start. A hop's end may fall further. A single hop may be undone, so these aren't the activation energies of diffusion. A hop is a site's lowest of its sort in r²SCAN, even where the defect would sooner ionise. A site has no value where none of that sort was converged, and may have none where its search suggests a lower one, so those that have one needn't be typical. Nor has it one in a method in which the hop is shallow, with a filled level at its start or a counted saddle over the conduction edge or within 0.3 eV of it. Rates are from harmonic transition-state theory with quantum modes and no thermal expansion, times Skodje and Truhlar's tunnelling factor for a parabolic barrier. A prefactor is one saddle's rate divided by exp(−barrier/kT), so it includes the zero-point energy, which the barrier leaves out. Every method's rate has r²SCAN's prefactor, in which any other mode within 15 cm⁻¹ of zero counts as 15. Two sites of a cell that give the same values, as where they lead to one form, count once. The methods share their sites, so they can agree on a difference that is only the sites' scatter, and the margin is only about one standard error of a difference. Against the RPA at the same structures, 36 barriers of defects with H were on average 12% lower in r²SCAN, and 7 to 8% in HSE06 and DD-PBE0, while HISS's scattered by 12%. For 24 of bare vacancies, the root mean square difference was 5% in HSE06 and DD-PBE0, 10% in r²SCAN and 14% in HISS. Converged again in cells eight times as large, in r²SCAN at the lower cutoff, 61 barriers moved by 0.10 eV (root mean square; 12% of their mean), and most where the defect rearranges the film widely. Nine more had saddles whose filled level lay over r²SCAN's conduction edge or within 0.3 eV of it, and at least four of those ionised. Even with their electrons kept at the defect, the nine fell by 25% on average (17% in HSE06 at those structures), and two by over 75%. We found no measured barrier or rate that is known to be this defect's, so these values are unchecked. Models of films' anneals and transistors' drift that were built on like calculations have missed their tests against measurements."], "members": [{"member": "In:Ga:Zn = 1:0:1, cooled at 10 K/ps", "note": "Over 17 of 21 sites, with a standard error of about 0.52. In r²SCAN the defect would probably ionise first at 2 of them.", "r²SCAN": 5.1, "HSE06": 4.8, "DD-PBE0": 4.7, "HISS": 3.2, "HSE06, relaxed": 4.8}, {"member": "In:Ga:Zn = 2:1:2, cooled at 10 K/ps", "note": "Over 18 of 21 sites, with a standard error of about 0.41. In r²SCAN the defect would probably ionise first at 1 of them.", "r²SCAN": 4.7, "HSE06": 4.3, "DD-PBE0": 4.1, "HISS": 2.7, "HSE06, relaxed": 4.4}, {"member": "In:Ga:Zn = 1:1:1, cooled at 10 K/ps", "note": "Over 42 of 48 sites, with a standard error of about 0.29. In r²SCAN the defect would probably ionise first at 6 of them.", "r²SCAN": 4.4, "HSE06": 4.0, "DD-PBE0": 3.7, "HISS": 2.4, "HSE06, relaxed": 4.0}, {"member": "In:Ga:Zn = 1:2:1, cooled at 10 K/ps", "note": "Over 21 of 24 sites, with a standard error of about 0.49. In r²SCAN the defect would probably ionise first at 2 of them.", "r²SCAN": 4.8, "HSE06": 4.5, "DD-PBE0": 4.0, "HISS": 2.8, "HSE06, relaxed": 4.4}, {"member": "In:Ga:Zn = 1:4:1, cooled at 10 K/ps", "note": "Over 22 of 24 sites, with a standard error of about 0.27.", "r²SCAN": 4.1, "HSE06": 3.8, "DD-PBE0": 3.4, "HISS": 2.3, "HSE06, relaxed": 3.8}], "agreement": {"margin": 0.74, "all methods": {"on_each_member's_sign": {"agree": 5, "disagree": 0}, "on_each_pair's_order": {"agree": 1, "disagree": 0, "too_close_to_tell": 9}}, "HSE06 against r²SCAN": {"on_each_member's_sign": {"agree": 5, "disagree": 0}, "on_each_pair's_order": {"agree": 1, "disagree": 0, "too_close_to_tell": 9}, "mean_difference": -0.34, "mean_absolute_difference_as_percent_of_the_mean_size": 7.4, "mean_absolute_difference_in_changes_between_members_as_percent_of_their_mean_size": null}, "DD-PBE0 against r²SCAN": {"on_each_member's_sign": {"agree": 5, "disagree": 0}, "on_each_pair's_order": {"agree": 1, "disagree": 0, "too_close_to_tell": 9}, "mean_difference": -0.64, "mean_absolute_difference_as_percent_of_the_mean_size": 13.9, "mean_absolute_difference_in_changes_between_members_as_percent_of_their_mean_size": null}, "HISS against r²SCAN": {"on_each_member's_sign": {"agree": 5, "disagree": 0}, "on_each_pair's_order": {"agree": 1, "disagree": 0, "too_close_to_tell": 9}, "mean_difference": -1.94, "mean_absolute_difference_as_percent_of_the_mean_size": 42.0, "mean_absolute_difference_in_changes_between_members_as_percent_of_their_mean_size": null}, "HSE06, relaxed against r²SCAN": {"on_each_member's_sign": {"agree": 5, "disagree": 0}, "on_each_pair's_order": {"agree": 1, "disagree": 0, "too_close_to_tell": 9}, "mean_difference": -0.34, "mean_absolute_difference_as_percent_of_the_mean_size": 7.4, "mean_absolute_difference_in_changes_between_members_as_percent_of_their_mean_size": null}}}, {"quantity": "the mean over sites of the barrier of the lowest hop found at charge +1 (H moves among the metals), in eV", "methods_and_checks": ["Plane-wave PAW DFT, in periodic amorphous cells of about 72 metal atoms that a learned potential quenched and r²SCAN relaxed. r²SCAN found the structures, and the hybrids are single points there. DD-PBE0 has 1/ε∞ of exact exchange, and HISS is a double range-separated hybrid. \"HSE06, relaxed\" is no single point, but has each structure converged again in HSE06. At each charge DFT relaxed starting structures about the site, and for a full shell that stayed there a learned potential proposed more. The lowest form at the site was taken, which needn't be the lowest in the cell. Where hops were searched, it then settled, step by step, into any lower minimum that it reaches with its electrons kept, either over less than 0.2 eV or, if that minimum is no hop away, by a way no higher than its lowest hop. Values are for the settled form unless they say otherwise. Only forms with the H on metal were searched, and a hydroxyl beside trapped electrons may lie lower. Further electrons count as the defect's if a metal within 4.2 Å of the H has a good share of them, so their trap may be a new bond beside it. Some starts at −1 moved metals or an O by 1 to 3 Å to make room for one, and how fast such a form arises is unknown. The learned potential followed up only the first round of those starts, and only where that gave a new or lower form. A hop moves an O or H by over 1.5 Å to another site, or changes what an H is bonded to. It keeps any trapped electrons at every minimum and saddle on its way, and in r²SCAN has a barrier back of at least 0.15 eV. Its barrier is r²SCAN's highest saddle over the start, with no zero-point energy or correction for images. Where it has several, those within 0.1 eV of that one were tested too, and some lower ones, as where its prefactor is large. Its rate adds the waiting time over any of them that lengthens the wait by a quarter or more in some method. An untested one may still be the slowest. A rate is along that one way, and counts no time in any minimum but the start. A hop's end may fall further. A single hop may be undone, so these aren't the activation energies of diffusion. A hop is a site's lowest of its sort in r²SCAN, even where the defect would sooner ionise. A site has no value where none of that sort was converged, and may have none where its search suggests a lower one, so those that have one needn't be typical. Nor has it one in a method in which the hop is shallow, with a filled level at its start or a counted saddle over the conduction edge or within 0.3 eV of it. Two sites of a cell that give the same values, as where they lead to one form, count once. The methods share their sites, so they can agree on a difference that is only the sites' scatter, and the margin is only about one standard error of a difference. Against the RPA at the same structures, 36 barriers of defects with H were on average 12% lower in r²SCAN, and 7 to 8% in HSE06 and DD-PBE0, while HISS's scattered by 12%. For 24 of bare vacancies, the root mean square difference was 5% in HSE06 and DD-PBE0, 10% in r²SCAN and 14% in HISS. Converged again in cells eight times as large, in r²SCAN at the lower cutoff, 61 barriers moved by 0.10 eV (root mean square; 12% of their mean), and most where the defect rearranges the film widely. Nine more had saddles whose filled level lay over r²SCAN's conduction edge or within 0.3 eV of it, and at least four of those ionised. Even with their electrons kept at the defect, the nine fell by 25% on average (17% in HSE06 at those structures), and two by over 75%. We found no measured barrier or rate that is known to be this defect's, so these values are unchecked. Models of films' anneals and transistors' drift that were built on like calculations have missed their tests against measurements."], "members": [{"member": "In:Ga:Zn = 1:0:1, cooled at 10 K/ps", "note": "Over 9 of 21 sites, with a standard error of about 0.17. In r²SCAN the defect would probably ionise first at 1 of them.", "r²SCAN": 1.37, "HSE06": 1.39, "DD-PBE0": 1.39, "HISS": 1.47, "HSE06, relaxed": 1.39}, {"member": "In:Ga:Zn = 2:1:2, cooled at 10 K/ps", "note": "Over 13 of 21 sites, with a standard error of about 0.24.", "r²SCAN": 1.72, "HSE06": 1.75, "DD-PBE0": 1.76, "HISS": 1.88, "HSE06, relaxed": 1.74}, {"member": "In:Ga:Zn = 1:1:1, cooled at 10 K/ps", "note": "Over 31 of 48 sites, with a standard error of about 0.13. In r²SCAN the defect would probably ionise first at 3 of them.", "r²SCAN": 1.77, "HSE06": 1.81, "DD-PBE0": 1.82, "HISS": 1.91, "HSE06, relaxed": 1.8}, {"member": "In:Ga:Zn = 1:2:1, cooled at 10 K/ps", "note": "Over 15 of 24 sites, with a standard error of about 0.12. In r²SCAN the defect would probably ionise first at 1 of them.", "r²SCAN": 1.58, "HSE06": 1.61, "DD-PBE0": 1.62, "HISS": 1.69, "HSE06, relaxed": 1.61}, {"member": "In:Ga:Zn = 1:4:1, cooled at 10 K/ps", "note": "Over 16 of 24 sites, with a standard error of about 0.19.", "r²SCAN": 1.99, "HSE06": 2.0, "DD-PBE0": 2.02, "HISS": 2.12, "HSE06, relaxed": 2.0}], "agreement": {"margin": 0.35, "all methods": {"on_each_member's_sign": {"agree": 5, "disagree": 0}, "on_each_pair's_order": {"agree": 3, "disagree": 0, "too_close_to_tell": 7}}, "HSE06 against r²SCAN": {"on_each_member's_sign": {"agree": 5, "disagree": 0}, "on_each_pair's_order": {"agree": 3, "disagree": 0, "too_close_to_tell": 7}, "mean_difference": 0.026, "mean_absolute_difference_as_percent_of_the_mean_size": 1.5, "mean_absolute_difference_in_changes_between_members_as_percent_of_their_mean_size": null}, "DD-PBE0 against r²SCAN": {"on_each_member's_sign": {"agree": 5, "disagree": 0}, "on_each_pair's_order": {"agree": 3, "disagree": 0, "too_close_to_tell": 7}, "mean_difference": 0.036, "mean_absolute_difference_as_percent_of_the_mean_size": 2.1, "mean_absolute_difference_in_changes_between_members_as_percent_of_their_mean_size": null}, "HISS against r²SCAN": {"on_each_member's_sign": {"agree": 5, "disagree": 0}, "on_each_pair's_order": {"agree": 3, "disagree": 0, "too_close_to_tell": 7}, "mean_difference": 0.128, "mean_absolute_difference_as_percent_of_the_mean_size": 7.6, "mean_absolute_difference_in_changes_between_members_as_percent_of_their_mean_size": null}, "HSE06, relaxed against r²SCAN": {"on_each_member's_sign": {"agree": 5, "disagree": 0}, "on_each_pair's_order": {"agree": 3, "disagree": 0, "too_close_to_tell": 7}, "mean_difference": 0.022, "mean_absolute_difference_as_percent_of_the_mean_size": 1.3, "mean_absolute_difference_in_changes_between_members_as_percent_of_their_mean_size": null}}}, {"quantity": "the mean over sites of log10 of the rate per second of the lowest hop found at charge +1 (H moves among the metals), at 400 °C", "methods_and_checks": ["Plane-wave PAW DFT, in periodic amorphous cells of about 72 metal atoms that a learned potential quenched and r²SCAN relaxed. r²SCAN found the structures, and the hybrids are single points there. DD-PBE0 has 1/ε∞ of exact exchange, and HISS is a double range-separated hybrid. \"HSE06, relaxed\" is no single point, but has each structure converged again in HSE06. At each charge DFT relaxed starting structures about the site, and for a full shell that stayed there a learned potential proposed more. The lowest form at the site was taken, which needn't be the lowest in the cell. Where hops were searched, it then settled, step by step, into any lower minimum that it reaches with its electrons kept, either over less than 0.2 eV or, if that minimum is no hop away, by a way no higher than its lowest hop. Values are for the settled form unless they say otherwise. Only forms with the H on metal were searched, and a hydroxyl beside trapped electrons may lie lower. Further electrons count as the defect's if a metal within 4.2 Å of the H has a good share of them, so their trap may be a new bond beside it. Some starts at −1 moved metals or an O by 1 to 3 Å to make room for one, and how fast such a form arises is unknown. The learned potential followed up only the first round of those starts, and only where that gave a new or lower form. A hop moves an O or H by over 1.5 Å to another site, or changes what an H is bonded to. It keeps any trapped electrons at every minimum and saddle on its way, and in r²SCAN has a barrier back of at least 0.15 eV. Its barrier is r²SCAN's highest saddle over the start, with no zero-point energy or correction for images. Where it has several, those within 0.1 eV of that one were tested too, and some lower ones, as where its prefactor is large. Its rate adds the waiting time over any of them that lengthens the wait by a quarter or more in some method. An untested one may still be the slowest. A rate is along that one way, and counts no time in any minimum but the start. A hop's end may fall further. A single hop may be undone, so these aren't the activation energies of diffusion. A hop is a site's lowest of its sort in r²SCAN, even where the defect would sooner ionise. A site has no value where none of that sort was converged, and may have none where its search suggests a lower one, so those that have one needn't be typical. Nor has it one in a method in which the hop is shallow, with a filled level at its start or a counted saddle over the conduction edge or within 0.3 eV of it. Rates are from harmonic transition-state theory with quantum modes and no thermal expansion, times Skodje and Truhlar's tunnelling factor for a parabolic barrier. A prefactor is one saddle's rate divided by exp(−barrier/kT), so it includes the zero-point energy, which the barrier leaves out. Every method's rate has r²SCAN's prefactor, in which any other mode within 15 cm⁻¹ of zero counts as 15. Two sites of a cell that give the same values, as where they lead to one form, count once. The methods share their sites, so they can agree on a difference that is only the sites' scatter, and the margin is only about one standard error of a difference. Against the RPA at the same structures, 36 barriers of defects with H were on average 12% lower in r²SCAN, and 7 to 8% in HSE06 and DD-PBE0, while HISS's scattered by 12%. For 24 of bare vacancies, the root mean square difference was 5% in HSE06 and DD-PBE0, 10% in r²SCAN and 14% in HISS. Converged again in cells eight times as large, in r²SCAN at the lower cutoff, 61 barriers moved by 0.10 eV (root mean square; 12% of their mean), and most where the defect rearranges the film widely. Nine more had saddles whose filled level lay over r²SCAN's conduction edge or within 0.3 eV of it, and at least four of those ionised. Even with their electrons kept at the defect, the nine fell by 25% on average (17% in HSE06 at those structures), and two by over 75%. We found no measured barrier or rate that is known to be this defect's, so these values are unchecked. Models of films' anneals and transistors' drift that were built on like calculations have missed their tests against measurements."], "members": [{"member": "In:Ga:Zn = 1:0:1, cooled at 10 K/ps", "note": "Over 9 of 21 sites, with a standard error of about 1.17. In r²SCAN the defect would probably ionise first at 1 of them.", "r²SCAN": 3.2, "HSE06": 3.0, "DD-PBE0": 3.0, "HISS": 2.4, "HSE06, relaxed": 3.1}, {"member": "In:Ga:Zn = 2:1:2, cooled at 10 K/ps", "note": "Over 13 of 21 sites, with a standard error of about 1.61.", "r²SCAN": 0.4, "HSE06": 0.2, "DD-PBE0": 0.1, "HISS": -0.8, "HSE06, relaxed": 0.2}, {"member": "In:Ga:Zn = 1:1:1, cooled at 10 K/ps", "note": "Over 31 of 48 sites, with a standard error of about 0.94. In r²SCAN the defect would probably ionise first at 3 of them.", "r²SCAN": 0.0, "HSE06": -0.3, "DD-PBE0": -0.4, "HISS": -1.1, "HSE06, relaxed": -0.2}, {"member": "In:Ga:Zn = 1:2:1, cooled at 10 K/ps", "note": "Over 14 of 24 sites, with a standard error of about 1.07. In r²SCAN the defect would probably ionise first at 1 of them.", "r²SCAN": 1.9, "HSE06": 1.7, "DD-PBE0": 1.6, "HISS": 1.1, "HSE06, relaxed": 1.7}, {"member": "In:Ga:Zn = 1:4:1, cooled at 10 K/ps", "note": "Over 16 of 24 sites, with a standard error of about 1.32.", "r²SCAN": -1.5, "HSE06": -1.6, "DD-PBE0": -1.7, "HISS": -2.5, "HSE06, relaxed": -1.6}], "agreement": {"margin": 2.28, "all methods": {"on_each_member's_sign": {"agree": 1, "disagree": 0, "too_close_to_tell": 4}, "on_each_pair's_order": {"agree": 4, "disagree": 0, "too_close_to_tell": 6}}, "HSE06 against r²SCAN": {"on_each_member's_sign": {"agree": 1, "disagree": 0, "too_close_to_tell": 4}, "on_each_pair's_order": {"agree": 4, "disagree": 0, "too_close_to_tell": 6}, "mean_difference": -0.2, "mean_absolute_difference_as_percent_of_the_mean_size": null, "mean_absolute_difference_in_changes_between_members_as_percent_of_their_mean_size": null}, "DD-PBE0 against r²SCAN": {"on_each_member's_sign": {"agree": 1, "disagree": 0, "too_close_to_tell": 4}, "on_each_pair's_order": {"agree": 4, "disagree": 0, "too_close_to_tell": 6}, "mean_difference": -0.28, "mean_absolute_difference_as_percent_of_the_mean_size": null, "mean_absolute_difference_in_changes_between_members_as_percent_of_their_mean_size": null}, "HISS against r²SCAN": {"on_each_member's_sign": {"agree": 1, "disagree": 0, "too_close_to_tell": 4}, "on_each_pair's_order": {"agree": 4, "disagree": 0, "too_close_to_tell": 6}, "mean_difference": -0.98, "mean_absolute_difference_as_percent_of_the_mean_size": null, "mean_absolute_difference_in_changes_between_members_as_percent_of_their_mean_size": null}, "HSE06, relaxed against r²SCAN": {"on_each_member's_sign": {"agree": 1, "disagree": 0, "too_close_to_tell": 4}, "on_each_pair's_order": {"agree": 4, "disagree": 0, "too_close_to_tell": 6}, "mean_difference": -0.16, "mean_absolute_difference_as_percent_of_the_mean_size": null, "mean_absolute_difference_in_changes_between_members_as_percent_of_their_mean_size": null}}}]}